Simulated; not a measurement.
{"formula": "SrPd2Sb", "space_group": "R-3m", "property": "relaxed structure and formation energy", "method": {"name": "r²SCAN", "program": "dft", "known_error": "On compounds other than oxides and halides in our tests, it missed measured formation enthalpies by 0.06 eV per atom and volumes by 1.6% on average. Its competing phases and elements may have used any of our builds. Put on one zero, their energies agreed within 0.13 meV per atom in nine of ten, but about one magnetic run in fifty ended in another state."}, "notes": ["A learned potential took the relaxation's first steps, and DFT finished it. No distortion of lower symmetry was looked for, except any that an order of spins or orbitals brings, so the crystal may be unstable against one.", "The values with spin–orbit coupling rest on a further run, with no atom moved. All the others leave it out.", "The hull is built from a list of measured and predicted phases of these elements, in the same method. Most of those were relaxed by a learned potential and then loosely by DFT, which in a few left the potential's cell as it was.", "In our tests the cohesive energies of 22 transition metals missed by 0.4 eV per atom on average, and a compound carries its elements' errors in proportion.", "The states at the Fermi level are averaged over about 0.1 eV.", "The formation energy is relative to fcc Sr (ferromagnetic in r²SCAN, unlike the real metal; the moments lower that metal by about 8 meV per Sr atom), fcc Pd (ferromagnetic in r²SCAN, unlike the real metal; the moments lower that metal by about 10 meV per Pd atom) and rhombohedral Sb."], "structure": {"cell": {"a": 4.613, "c": 15.547}, "sites": [["Sr", "3a", 0, 0, 0], ["Pd", "6c", 0, 0, 0.1979], ["Sb", "3b", 0, 0, 0.5]], "relaxed_in": "r²SCAN", "before_relaxation": {"source": "a calculated one from the Alexandria database", "space_group": "R-3m", "cell": {"a": 4.637, "c": 15.683}, "sites": [["Sr", "3a", 0, 0, 0], ["Pd", "6c", 0, 0, 0.1996], ["Sb", "3b", 0, 0, 0.5]]}}, "values": {"formation_energy_eV_per_atom": -0.802, "energy_above_hull_meV_per_atom": 50, "cohesive_energy_eV_per_atom": 3.94, "band_gap_eV": 0.0, "states_at_fermi_level_per_eV_per_atom": 0.44, "unenhanced_sommerfeld_coefficient_mJ_per_K2_per_mol_of_atoms": 1.04, "density_g_per_cm3": 7.34, "volume_Å3_per_atom": 23.87, "magnetic_order": "none", "formation_energy_with_spin_orbit_eV_per_atom": -0.795, "band_gap_with_spin_orbit_eV": 0.0, "states_at_fermi_level_with_spin_orbit_per_eV_per_atom": 0.45, "dimensions_of_bonding": 3, "is_polar": false, "nearest_neighbours_Å": {"Pd–Sb": 2.71, "Sr–Pd": 3.08}, "neighbours": {"Sr": "8 Pd (2 at 3.08 and 6 at 3.39 Å) and 6 Sb at 3.72 Å", "Pd": "3 Sb at 2.71 Å, 3 Pd at 2.83 Å and 4 Sr (1 at 3.08 and 3 at 3.39 Å)", "Sb": "6 Pd at 2.71 Å and 6 Sr at 3.72 Å [distorted icosahedron]"}, "lowest_mixture_of_other_formulas": [{"formula": "SrPd3Sb", "space_group": "I4_1md", "share_of_atoms": 0.625, "formation_energy_eV_per_atom": -0.717, "structure_is_by_analogy": true}, {"formula": "SrPdSb", "space_group": "P-6m2", "share_of_atoms": 0.375, "formation_energy_eV_per_atom": -1.013, "structure_is_by_analogy": true}], "energy_above_that_mixture_meV_per_atom": 26}, "notes_on_the_results": {"notes": ["The crystal lies 50 meV per atom above another structure of this formula, one built by analogy with a form of SrPd₂Ge, in space group Pna2_1. That structure has a formation energy of −0.852 eV per atom and 22.3 Å³ per atom, and is listed with 16 atoms in its primitive cell. On its own mesh of k-points, that structure's gap is zero in r²SCAN.", "No lower state came from starting with parallel spins."]}, "run_times": {"relaxation_and_ground_state": ["The learned potential PET-MAD, first guess at the structure, which DFT may not use (4 atoms): 9 s on 4 vCPUs (Intel Xeon).", "r²SCAN single point, 4 runs (4 atoms): from 7 s to 11 s (both of those: 432 k-points, spin-polarised, light settings) on 4 vCPUs (Intel Xeon), summing to 35 s.", "r²SCAN relaxation (4 atoms, 448 k-points, 4 steps): 8 s on 4 vCPUs (Intel Xeon).", "r²SCAN relaxation (4 atoms, 2,560 k-points, 5 steps): 18 s on 16 vCPUs (Intel Xeon).", "r²SCAN single point with band energies (4 atoms, 675 k-points, bands at 264 k-points): 12 s on 4 vCPUs (Intel Xeon).", "r²SCAN single point with density of states (4 atoms, 1,600 k-points): 16 s on 4 vCPUs (Intel Xeon).", "r²SCAN+SOC single point with density of states (4 atoms, 1,600 k-points): 21 s on 16 vCPUs (Intel Xeon).", "Together these used 16 vCPU-minutes."]}}